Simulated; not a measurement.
{"formula": "Mg2PdCu2", "space_group": "R-3m", "property": "plasma frequency and Fermi velocity", "method": {"name": "r²SCAN", "program": "The DFT code and BoltzTraP2 26.3.1", "known_error": "In our tests on 28 metals, its plasma frequencies missed the measured ones by 13% in the median and were mostly too high, most of all in the magnets Fe and FeSn, at 1.7 and 2.6 times the measured."}, "notes": ["BoltzTraP2 interpolated the bands from 786 irreducible k-points. The sums over the Fermi surface are at 300 K, without spin–orbit coupling. The plasma frequency is Drude's, unscreened. All electrons are taken to have one mean free path λ, which isn't calculated. Correlations that make electrons heavier are left out."], "values": {"plasma_frequency_eV": 6.45, "rms_fermi_velocity_1e5_m_per_s": 9.58, "resistivity_times_mean_free_path_1e-16_ohm_m2": 11.7, "lowest_plasma_frequency_eV": 5.38, "highest_plasma_frequency_eV": 6.92, "resistivity_times_mean_free_path_along_best_axis_1e-16_ohm_m2": 10.5, "resistivity_times_mean_free_path_along_worst_axis_1e-16_ohm_m2": 14.9}, "structure": {"cell": {"a": 4.285, "c": 13.846}, "sites": [["Mg", "6c", 0, 0, 0.3977], ["Pd", "3a", 0, 0, 0], ["Cu", "6c", 0, 0, 0.1905]], "relaxed_in": "r²SCAN", "starting_structure": "a calculated one from the Alexandria database"}, "ground_state": {"method": "r²SCAN", "program": "dft", "energy_above_hull_meV_per_atom": 105, "magnetic_order": "none"}, "notes_on_the_results": {"notes": ["The plasma frequency is 6.92 eV in the ab plane and 5.38 along c, with a root mean square of 6.45. On their own k-mesh, these sums have 0.25 states per eV and atom at the Fermi level.", "The resistivity times λ is 10.5 × 10⁻¹⁶ Ω m² in the ab plane and 14.9 along c, with a harmonic mean of 11.7."]}, "run_times": {"this_property": ["r²SCAN single point with band energies, 4 runs (5 atoms, 675 k-points): from 12 s (bands at 146 k-points) to 15 s (bands at 320 k-points) on 4 vCPUs (Intel Xeon), summing to 57 s.", "r²SCAN single point with band energies (5 atoms, 675 k-points, bands at 786 k-points): 11 s on 16 vCPUs (Intel Xeon).", "BoltzTraP2, band interpolation and Boltzmann transport, 3 runs (5 atoms, 4 bands): from 7 s (280 irreducible k-points) to 12 s (786 irreducible k-points) on 4 vCPUs (AMD EPYC), summing to 27 s.", "Together these used 8.5 vCPU-minutes."]}}